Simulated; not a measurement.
{"series": "Ions by the loss of Br from InClₙBr, in the gas", "what_changes": "the number of Cl ligands, n", "about": "These values are gathered from the members' own records, and the series may have further members that aren't given here. A pair of members is compared in the methods that have both. The methods disagree on it if two put it in opposite orders, each by more than any stated margin, and it's otherwise too close to tell if one is within that margin. Signs are counted likewise. A percentage is null where the mean size is within the margin. Agreement between methods doesn't show that they're right.", "quantities": [{"quantity": "the threshold at 0 K of dissociative attachment, with the electron on what is lost, in eV", "methods_and_checks": ["A threshold is the least energy that an electron has to bring for the parts at rest, with no barrier or resonance calculated, and a negative one means that the step gives out energy. Single points in PySCF, in a triple-zeta basis with diffuse functions (quadruple zeta for CCSD(T)), on ωB97X-D3(BJ) structures, with a shared spin–orbit shift and, unless the value is vertical, zero-point energy. A member may never have been made. Each ion has the lowest form that any start reached. Other isomers weren't searched for, and may lie lower. Thresholds of attachment aren't checked against measurements."], "members": [{"member": "e⁻ + InBr → In + Br⁻", "ωB97M-V": 0.54, "PBE0-D3(BJ)": 0.6, "r²SCAN-D4": 0.61, "B2GP-PLYP-D3(BJ)": 0.68, "CCSD(T)": 0.56}, {"member": "e⁻ + InClBr → InCl + Br⁻", "ωB97M-V": -1.91, "PBE0-D3(BJ)": -1.78, "r²SCAN-D4": -1.72, "B2GP-PLYP-D3(BJ)": -1.9, "CCSD(T)": -1.97}, {"member": "e⁻ + InCl2Br → InCl2 + Br⁻", "ωB97M-V": -0.1, "PBE0-D3(BJ)": -0.13, "r²SCAN-D4": -0.18, "B2GP-PLYP-D3(BJ)": -0.08, "CCSD(T)": -0.07}], "agreement": {"margin": 0.05, "all methods": {"on_each_member's_sign": {"agree": 3, "disagree": 0}, "on_each_pair's_order": {"agree": 3, "disagree": 0}}, "PBE0-D3(BJ) against ωB97M-V": {"on_each_member's_sign": {"agree": 3, "disagree": 0}, "on_each_pair's_order": {"agree": 3, "disagree": 0}, "mean_difference": 0.0533, "mean_absolute_difference_as_percent_of_the_mean_size": 8.6, "mean_absolute_difference_in_changes_between_members_as_percent_of_their_mean_size": 6.5}, "r²SCAN-D4 against ωB97M-V": {"on_each_member's_sign": {"agree": 3, "disagree": 0}, "on_each_pair's_order": {"agree": 3, "disagree": 0}, "mean_difference": 0.06, "mean_absolute_difference_as_percent_of_the_mean_size": 13.3, "mean_absolute_difference_in_changes_between_members_as_percent_of_their_mean_size": 11.0}, "B2GP-PLYP-D3(BJ) against ωB97M-V": {"on_each_member's_sign": {"agree": 3, "disagree": 0}, "on_each_pair's_order": {"agree": 3, "disagree": 0}, "mean_difference": 0.0567, "mean_absolute_difference_as_percent_of_the_mean_size": 6.7, "mean_absolute_difference_in_changes_between_members_as_percent_of_their_mean_size": 5.3}, "CCSD(T) against ωB97M-V": {"on_each_member's_sign": {"agree": 3, "disagree": 0}, "on_each_pair's_order": {"agree": 3, "disagree": 0}, "mean_difference": -0.00333, "mean_absolute_difference_as_percent_of_the_mean_size": 4.3, "mean_absolute_difference_in_changes_between_members_as_percent_of_their_mean_size": 3.7}}}, {"quantity": "the threshold at 0 K of dissociative ionisation, in eV", "methods_and_checks": ["A threshold is the least energy that an electron has to bring for the parts at rest, with no barrier or resonance calculated, and a negative one means that the step gives out energy. Single points in PySCF, in a triple-zeta basis with diffuse functions (quadruple zeta for CCSD(T)), on ωB97X-D3(BJ) structures, with a shared spin–orbit shift and, unless the value is vertical, zero-point energy. A member may never have been made. Each ion has the lowest form that any start reached. Other isomers weren't searched for, and may lie lower. The check that follows covers only the members that are marked as within it. On 16 measured thresholds of dissociative ionisation (of halomethanes, three hydrides and three carbonyls), ωB97M-V is off by a mean of 0.25 eV (2.1%), which passes the limit of 3% that was set beforehand, as do its trends."], "members": [{"member": "e⁻ + InBr → In⁺ + Br + 2 e⁻", "ωB97M-V": 9.54, "PBE0-D3(BJ)": 9.68, "r²SCAN-D4": 9.85, "B2GP-PLYP-D3(BJ)": 9.64, "CCSD(T)": 9.57}, {"member": "e⁻ + InCl2Br → InCl2⁺ + Br + 2 e⁻", "ωB97M-V": 11.22, "PBE0-D3(BJ)": 11.28, "r²SCAN-D4": 11.38, "B2GP-PLYP-D3(BJ)": 11.28, "CCSD(T)": 11.31}], "agreement": {"margin": 0.05, "all methods": {"on_each_member's_sign": {"agree": 2, "disagree": 0}, "on_each_pair's_order": {"agree": 1, "disagree": 0}}, "PBE0-D3(BJ) against ωB97M-V": {"on_each_member's_sign": {"agree": 2, "disagree": 0}, "on_each_pair's_order": {"agree": 1, "disagree": 0}, "mean_difference": 0.1, "mean_absolute_difference_as_percent_of_the_mean_size": 1.0, "mean_absolute_difference_in_changes_between_members_as_percent_of_their_mean_size": 4.8}, "r²SCAN-D4 against ωB97M-V": {"on_each_member's_sign": {"agree": 2, "disagree": 0}, "on_each_pair's_order": {"agree": 1, "disagree": 0}, "mean_difference": 0.235, "mean_absolute_difference_as_percent_of_the_mean_size": 2.3, "mean_absolute_difference_in_changes_between_members_as_percent_of_their_mean_size": 8.9}, "B2GP-PLYP-D3(BJ) against ωB97M-V": {"on_each_member's_sign": {"agree": 2, "disagree": 0}, "on_each_pair's_order": {"agree": 1, "disagree": 0}, "mean_difference": 0.08, "mean_absolute_difference_as_percent_of_the_mean_size": 0.8, "mean_absolute_difference_in_changes_between_members_as_percent_of_their_mean_size": 2.4}, "CCSD(T) against ωB97M-V": {"on_each_member's_sign": {"agree": 2, "disagree": 0}, "on_each_pair's_order": {"agree": 1, "disagree": 0}, "mean_difference": 0.06, "mean_absolute_difference_as_percent_of_the_mean_size": 0.6, "mean_absolute_difference_in_changes_between_members_as_percent_of_their_mean_size": 3.6}}}, {"quantity": "the threshold at 0 K of dissociative attachment, with the electron on what remains, in eV", "methods_and_checks": ["A threshold is the least energy that an electron has to bring for the parts at rest, with no barrier or resonance calculated, and a negative one means that the step gives out energy. Single points in PySCF, in a triple-zeta basis with diffuse functions (quadruple zeta for CCSD(T)), on ωB97X-D3(BJ) structures, with a shared spin–orbit shift and, unless the value is vertical, zero-point energy. A member may never have been made. Each ion has the lowest form that any start reached. Other isomers weren't searched for, and may lie lower. Thresholds of attachment aren't checked against measurements."], "members": [{"member": "e⁻ + InBr → In⁻ + Br", "note": "One determinant may give only part of the spin–orbit lowering of the free In⁻, so thresholds that produce it may be too high.", "ωB97M-V": 3.54, "PBE0-D3(BJ)": 3.49, "r²SCAN-D4": 3.49, "B2GP-PLYP-D3(BJ)": 3.68, "CCSD(T)": 3.52}, {"member": "e⁻ + InCl2Br → InCl2⁻ + Br", "ωB97M-V": -0.18, "PBE0-D3(BJ)": -0.08, "r²SCAN-D4": -0.05, "B2GP-PLYP-D3(BJ)": -0.19, "CCSD(T)": -0.17}], "agreement": {"margin": 0.05, "all methods": {"on_each_member's_sign": {"agree": 1, "disagree": 0, "too_close_to_tell": 1}, "on_each_pair's_order": {"agree": 1, "disagree": 0}}, "PBE0-D3(BJ) against ωB97M-V": {"on_each_member's_sign": {"agree": 2, "disagree": 0}, "on_each_pair's_order": {"agree": 1, "disagree": 0}, "mean_difference": 0.025, "mean_absolute_difference_as_percent_of_the_mean_size": 4.0, "mean_absolute_difference_in_changes_between_members_as_percent_of_their_mean_size": 4.0}, "r²SCAN-D4 against ωB97M-V": {"on_each_member's_sign": {"agree": 1, "disagree": 0, "too_close_to_tell": 1}, "on_each_pair's_order": {"agree": 1, "disagree": 0}, "mean_difference": 0.04, "mean_absolute_difference_as_percent_of_the_mean_size": 4.8, "mean_absolute_difference_in_changes_between_members_as_percent_of_their_mean_size": 4.8}, "B2GP-PLYP-D3(BJ) against ωB97M-V": {"on_each_member's_sign": {"agree": 2, "disagree": 0}, "on_each_pair's_order": {"agree": 1, "disagree": 0}, "mean_difference": 0.065, "mean_absolute_difference_as_percent_of_the_mean_size": 4.0, "mean_absolute_difference_in_changes_between_members_as_percent_of_their_mean_size": 4.0}, "CCSD(T) against ωB97M-V": {"on_each_member's_sign": {"agree": 2, "disagree": 0}, "on_each_pair's_order": {"agree": 1, "disagree": 0}, "mean_difference": -0.005, "mean_absolute_difference_as_percent_of_the_mean_size": 0.8, "mean_absolute_difference_in_changes_between_members_as_percent_of_their_mean_size": 0.8}}}]}